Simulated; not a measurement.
{"formula": "Ra2AmWO6", "space_group": "Fm-3m", "property": "magnetic ground state among collinear orders", "method": {"name": "r²SCAN+U (U = 3 eV on W)", "program": "dft", "known_error": "On oxides and halides with a U in our tests, it told rightly whether a magnet has a net moment or is an antiferromagnet in 158 of 184, missed measured ordered moments by 0.3 μB on average, and gave an order to 10 of 11 that really have none."}, "notes": ["The moments are spins alone, and a site's is that within a sphere whose radius is about 0.4 of its atom's shortest bond. That holds only a third to three quarters of a 4d or 5d ion's spin.", "The values with spin–orbit coupling rest on a further run, with no atom moved and the spins started along c. All the others leave it out.", "The polarisation is averaged over about 0.1 eV.", "Nearly all the compounds of Am and Ra from which the hull is built are copies of like elements' compounds, so a missing competing phase is likelier than usual.", "A partly filled 5f shell has several states in r²SCAN, and a calculation can end in one that is up to 0.1 eV per atom above the lowest, with another gap and another ranking of the magnetic orders. In our tests against measurement, r²SCAN bound trivalent americium too weakly, by about 0.8 eV for each Am atom, and tetravalent by 0.4. So it can make americium divalent where it really isn't.", "The moments on americium are the spins alone, without the orbital moment. In trivalent americium, the usual kind, the orbital moment cancels the spin, so americium may really have no moment.", "The magnetic orders were compared without spin–orbit coupling, which is strong on W, and can change which is lowest."], "caution": "Some of these results are doubtful; see the notes after them.", "structure": {"cell": {"a": 8.639}, "sites": [["Ra", "8c", 0.25, 0.25, 0.25], ["Am", "4a", 0, 0, 0], ["W", "4b", 0.5, 0.5, 0.5], ["O", "24e", 0.2732, 0, 0]], "relaxed_in": "r²SCAN+U (U = 3 eV on W)", "starting_structure": "a guess, made by putting other elements into another crystal's structure, with its cell estimated from like compounds, by learned potentials and a fit to DFT's volumes"}, "values": {"magnetic_order": "ferromagnetic", "kind_of_order_is_decided_in_this_method": false, "net_moment_μB_per_formula_unit": 7.0, "magnetisation_T": 0.51, "site_moments_μB": {"Am": 5.66, "W": 0.35, "O": -0.04}, "spin_polarisation_at_fermi_level_percent": 100, "whole_band_gap_of_the_insulating_spin_eV": 4.09, "with_spin_orbit": {"sizes_of_spin_moments_μB": {"Am": 5.41, "W": 0.37}, "net_spin_moment_μB_per_formula_unit": 6.8}, "without_it_on_the_same_k_points": {"sizes_of_spin_moments_μB": {"Am": 5.66, "W": 0.35}, "net_spin_moment_μB_per_formula_unit": 7.0}, "list_of_orders": [{"order": "parallel spins", "energy_meV_per_magnetic_atom": 0}, {"order": "spins opposed in none of the Am–W pairs at 4.32 Å and 1/4 of the Am–Am pairs at 6.11 Å (0.4 μB on only half of the W)", "energy_meV_per_magnetic_atom": 73}, {"order": "spins opposed in 1/3 of the Am–W pairs at 4.32 Å and 2/3 of the Am–Am pairs at 6.11 Å (0.2 μB on W)", "energy_meV_per_magnetic_atom": 84}]}, "ground_state": {"method": "r²SCAN+U", "program": "dft", "energy_above_hull_meV_per_atom": 2}, "notes_on_the_results": {"notes": ["By their coarse meshes of k-points, the list's energies can be several meV off.", "The crystal's relaxation began in space group I4/m with 10 atoms in the primitive cell, and ended within 0.03 Å of the higher symmetry of space group Fm-3m.", "The lowest calculated mixture of competing phases rests on the fitted energy of W, with which that metal's compounds are usually off by 0.1 eV for each of its atoms, and seldom by over 0.3. Alloys and other metal-rich compounds of W are left out in r²SCAN+U, and one of them might lower the mixture.", "The magnetic order is undecided, since the lowest states are too close to rank with confidence. One of them has opposed spins and no net moment, and the values are for another. The pairs that O bridges at over 140° are Am–O–W at 4.32 Å (180°).", "This is the lowest state found from seven collinear starts. The list's distances and energies, per Am, are from rougher runs with fewer k-points, on the structure relaxed from parallel spins. With the two compared states relaxed and with the full k-points, the best other state (spins opposed in 1/3 of the Am–W pairs at 4.32 Å and 2/3 of Am–Am at 6.11 Å) lies 1.8 meV per Am higher. The list leaves out further states, from +142 up.", "The electrons with a U may settle in several states, and this is the lowest that a search found in this cell.", "It is a half-metal, with its gap in the minority spin. r²SCAN puts the filled 5f levels of americium too high and the empty ones too low, which can close a gap, and then makes its magnetic order and spin polarisation unreliable.", "The crystal comes out as a metal with its U, which suits insulators: a U favours moments, and an order of charges or orbitals that would open a gap can be missed."]}}